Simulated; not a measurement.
{"formula": "La2AuO4", "space_group": "I4/mmm", "property": "relaxed structure and formation energy", "method": {"name": "r²SCAN", "program": "dft", "known_error": "On oxides and halides in our tests, it missed measured formation enthalpies by 0.07 eV per atom and volumes by 1% on average. Its competing phases and elements may have used any of our builds. Put on one zero, their energies agreed within 0.13 meV per atom in nine of ten, but about one magnetic run in fifty ended in another state."}, "notes": ["A learned potential took the relaxation's first steps, and DFT finished it. No distortion of lower symmetry was looked for, except any that an order of spins or orbitals brings, so the crystal may be unstable against one.", "The values with spin–orbit coupling rest on a further run, with no atom moved. All the others leave it out.", "The hull is built from a list of measured and predicted phases of these elements, in the same method. Most of those were relaxed by a learned potential and then loosely by DFT, which in a few left the potential's cell as it was.", "In our tests the cohesive energies of 22 transition metals missed by 0.4 eV per atom on average, and a compound carries its elements' errors in proportion.", "The states at the Fermi level are averaged over about 0.1 eV.", "A label such as O1 counts that element's sites, in the structure's order.", "The formation energy is relative to double hcp La, fcc Au and O₂ molecules.", "Our list of phases has no other structure of this formula, so none was compared.", "The relaxed crystal is itself among the listed phases, one from the Materials Project."], "structure": {"cell": {"a": 4.173, "c": 12.402}, "sites": [["La", "4e", 0, 0, 0.3476], ["Au", "2a", 0, 0, 0], ["O", "4c", 0, 0.5, 0], ["O", "4d", 0, 0.5, 0.25]], "relaxed_in": "r²SCAN", "before_relaxation": {"source": "a calculated one from the Alexandria database", "space_group": "I4/mmm", "cell": {"a": 4.205, "c": 12.467}, "sites": [["La", "4e", 0, 0, 0.3466], ["Au", "2a", 0, 0, 0], ["O", "4c", 0, 0.5, 0], ["O", "4d", 0, 0.5, 0.25]]}}, "values": {"formation_energy_eV_per_atom": -2.685, "energy_above_hull_meV_per_atom": 93, "cohesive_energy_eV_per_atom": 5.92, "band_gap_eV": 0.0, "states_at_fermi_level_per_eV_per_atom": 0.06, "unenhanced_sommerfeld_coefficient_mJ_per_K2_per_mol_of_atoms": 0.14, "density_g_per_cm3": 8.28, "volume_Å3_per_atom": 15.43, "magnetic_order": "none", "formation_energy_with_spin_orbit_eV_per_atom": -2.689, "band_gap_with_spin_orbit_eV": 0.0, "states_at_fermi_level_with_spin_orbit_per_eV_per_atom": 0.06, "dimensions_of_bonding": 3, "is_polar": false, "nearest_neighbours_Å": {"Au–O": 2.09, "La–O": 2.41}, "neighbours": {"La": "8 O (4 at 2.41 and 4 at 2.82 Å) [LaO₈ cube]", "Au": "4 O at 2.09 Å [AuO₄ square]", "O1": "2 Au at 2.09 Å (180° apart) and 4 La at 2.82 Å", "O2": "4 La at 2.41 Å"}, "shortest_distances_of_other_pairs_Å": {"La–Au": 3.5, "La–La": 3.78}, "lowest_mixture_of_other_formulas": [{"formula": "La3AuO6", "space_group": "P2/m", "share_of_atoms": 0.952, "formation_energy_eV_per_atom": -2.917, "structure_is_by_analogy": true}, {"formula": "Au", "share_of_atoms": 0.048}], "energy_above_that_mixture_meV_per_atom": 93}, "notes_on_the_results": {"notes": ["Through its 8 O, La shares a face with 1 La, edges with 8 La and 4 Au, and corners with 4 La. Through its 4 O, Au shares edges with 8 La, and corners with 4 Au (Au–O–Au 180°).", "No lower state came from starting with parallel or opposed spins."]}, "run_times": {"relaxation_and_ground_state": ["The learned potential PET-MAD, first guess at the structure, which DFT may not use (7 atoms): 9 s on 4 vCPUs (Intel Xeon).", "r²SCAN single point, 9 runs: from 5 s (7 atoms, 256 k-points, light settings) to 23 s (7 atoms, 100 k-points, spin-polarised) on 4 vCPUs, summing to 95 s.", "r²SCAN single point (14 atoms, 144 k-points, spin-polarised, light settings): 9 s on 16 vCPUs (AMD EPYC).", "r²SCAN relaxation (7 atoms, 400 k-points, 5 steps): 12 s on 4 vCPUs (AMD EPYC).", "r²SCAN single point with band energies (7 atoms, 400 k-points, bands at 184 k-points): 15 s on 4 vCPUs (AMD EPYC).", "r²SCAN single point with density of states (7 atoms, 243 k-points, 1,944-point k-mesh for the density of states): 12 s on 4 vCPUs (AMD EPYC).", "r²SCAN+SOC single point with density of states (7 atoms, 243 k-points, 1,944-point k-mesh for the density of states): 19 s on 16 vCPUs (AMD EPYC).", "Together these used 17 vCPU-minutes."]}}